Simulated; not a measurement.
{"formula": "CrFe3P4", "space_group": "Pm", "property": "altermagnetism and spin splitting", "method": {"name": "r²SCAN", "program": "dft", "known_error": "Its classing of a given order agreed with a second analysis for all 137 antiferromagnets in our tests, so it is as sure as the calculated order and structure."}, "notes": ["The remaining notes are on the crystal's structure and ground state.", "r²SCAN puts the magnetic metals Cr, Fe and Co too low in energy beside many of their compounds, so one that has been made can seem unstable, most of all where that element is among its competing phases.", "r²SCAN can give a metal moments that are too large, or that the real one lacks, and can choose the wrong order."], "structure": {"cell": {"a": 5.187, "b": 3.095, "c": 5.824, "beta": 89.72}, "sites": [["Cr", "1a", 0, 0, 0], ["Fe", "1a", 0.499, 0, 0.9095], ["Fe", "1b", 0.4934, 0.5, 0.5025], ["Fe", "1b", 0.9948, 0.5, 0.3962], ["P", "1a", 0.1879, 0, 0.631], ["P", "1a", 0.6868, 0, 0.2771], ["P", "1b", 0.3122, 0.5, 0.138], ["P", "1b", 0.8054, 0.5, 0.7632]], "relaxed_in": "r²SCAN", "starting_structure": "a calculated one from the Open Quantum Materials Database"}, "values": {"is_altermagnet": false, "largest_spin_moment_within_a_sphere_μB": 1.47}, "ground_state": {"method": "r²SCAN", "program": "dft", "energy_above_hull_meV_per_atom": 41, "magnetic_order": "antiferromagnetic"}, "notes_on_the_results": {"notes": ["In the calculated order, spins are parallel out to 2.64 Å, and opposed in all of the Fe2–Fe3 pairs at 2.67 Å and in none of the Cr–Fe3 pairs at 2.78 Å. An element's sites are numbered as they come in the structure. The real crystal's pattern can be another.", "It isn't an altermagnet, since a translation takes one spin's atoms to the other's, which makes the two spins' bands the same at every k-point. None of the orders that were searched is one."]}}